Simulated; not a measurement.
{"material": "amorphous SiO₂/largely crystalline HfO₂ with an oxide layer of Mo, at 3.6×10¹⁴ cations/cm²", "family": "thinner and thicker dipole layers between amorphous silica and largely crystalline hafnia", "design": {"dopant": "Mo", "codopant": null, "share": 50, "cations": 4}, "added_cations_1e14_per_cm2": {"Mo": 3.63}, "method": "Learned potentials made this structure. NEP89 quenched the two films, and PET-MAD relaxed them, and then, with every mass set to 25 u, melted the middle of the stack at 5000 K, held it at 3200 K for 4.5 ps, cooled it to 1400 K in 9 ps and then to 100 K, and relaxed it. r²SCAN at 500 eV (PAW, Γ point, dipole correction) then relaxed it for up to 12 steps, towards 0.12 eV/Å. Atoms tagged 0 stayed where the potentials put them, and those tagged 2 moved as one body. The undoped stacks' and crystalline oxides' values were calculated beforehand in the DFT code, with the same PAW files. A threshold shift is the vacuum step of a blank, which is the same stack with a layer of HfO₂, less this stack's. The blank's layer has as many cations as this one. What HSE06 adds to the blank is taken from a blank with eight. No cell was tested for whether bonds still join the silica to the hafnia.", "check_against_measurements": "At this dose the method failed its check. With La, Al and Y, mean shifts from the blank were 0.165 V off, where predicting no shift gives 0.166, though the three came out in the measured order. From the stack with no layer, which wasn't the check's zero, they were 0.05 V off. The measured values were interpolated or scaled from other doses, and the other elements and quantities are unchecked at this one. No measured shift was compared for Mo.", "limits": "There is no silicon channel, gate metal or fixed charge, and the layer was put at the interface by hand. The potentials have no explicit long-range electrostatics. PET-MAD's energies favour large dipoles more than r²SCAN's do, so it probably exaggerates differences between layers. The slab's free faces can set its gap. The melt's height is fixed by an assumed volume for each oxide, which the added thickness mostly repeats.", "note": "This is one small glass. Its step scatters from glass to glass by 0.6 to 1.2 V, depending on the layer, so only the mean of many is a prediction. A state's shares are as the DFT code divides it among the atoms, and another division would give other shares.", "zero_of_the_shifts": "The blank only adds HfO₂ to HfO₂, which should shift nothing, yet its vacuum step lies 0.21 ± 0.05 V from that of the stack with no layer, for an unknown cause. So the zero of these shifts is unsure by about that much, and those from the blank were mostly more negative than the measured ones. This layer's mean shift is negative from the blank and positive from the stack with no layer, so the calculation doesn't show which way it moves a threshold.", "r2SCAN": {"vacuum_step_hafnia_less_silica_eV": -0.733, "slab_gap_eV": 2.004, "highest_filled_state_shares": {"O": 0.96, "Si": 0.0, "Hf": 0.04, "Mo": 0.0}, "lowest_empty_state_shares": {"O": 0.37, "Si": 0.01, "Hf": 0.03, "Mo": 0.58}, "threshold_shift_V": -1.133, "largest_force_left_eV_per_angstrom": 0.099, "dopants": {"Mo": {"effective_coordination_number": 4.01, "oxygen_bond_angstrom": 1.786, "share_of_its_oxygens_on_Si": 0.18, "share_of_its_oxygens_on_Hf": 0.59}}, "Si_O_Si_bridges": 46, "oxygens_on_one_Si": 4, "O_O_bonds": 0}, "structure_from_the_learned_potentials": {"cell_angstrom": [10.5, 10.5, 29.0], "elements": "O Si O O Si Si O O O O O Si O Si O Si O O Si O O O O Si Si O Si O Si O Si O O O Si Si O O Si O O O Si O Si O Si Si Si O O O Si Si O O O Si O O O O O O O Si O O O O O O O O O Hf Hf O O O O O O O O Hf O O O O O O O Hf O O O O O O Hf Hf O O O O Hf O Hf Hf O O O Hf Hf O O O O Hf O O O Hf O Hf O O O Hf Hf Hf O Hf O Hf O Hf Hf Hf Hf O O Hf O O O O Mo O Mo O O O Mo O Mo O O O", "tags": "1000001100100110001011011011110010101011100100010011000011100010000010102122111222221221122212122111122111111221111212211121222222222211112211111111111111111111", "positions_angstrom": [[8.35, 9.454, 9.734], [5.124, 1.172, 6.33], [5.323, 3.706, 8.668], [8.865, 1.651, 6.032], [7.66, 2.62, 6.551], [10.136, 1.412, 7.003], [8.293, 0.674, 12.606], [4.133, 0.479, 10.356], [8.237, 4.099, 6.299], [4.528, 6.225, 8.674], [10.279, 7.653, 12.8], [8.641, 9.618, 8.159], [7.549, 8.554, 5.308], [3.709, 1.876, 13.161], [3.195, 3.031, 12.161], [0.167, 6.698, 8.694], [8.772, 8.165, 7.457], [3.753, 8.69, 9.134], [3.054, 10.096, 9.529], [9.89, 0.076, 7.881], [9.7, 3.928, 10.216], [5.162, 1.379, 12.638], [0.75, 8.021, 7.897], [9.404, 6.956, 11.643], [1.752, 10.09, 12.251], [2.434, 0.303, 8.193], [7.213, 8.739, 10.644], [8.0, 7.742, 11.63], [2.291, 3.69, 11.028], [3.27, 4.478, 10.052], [5.025, 7.752, 8.718], [9.002, 6.321, 5.489], [6.321, 1.776, 10.356], [10.246, 2.674, 8.031], [9.681, 1.257, 11.987], [6.013, 2.256, 8.864], [0.268, 0.191, 12.53], [3.163, 4.462, 7.27], [10.406, 2.606, 9.623], [1.17, 4.61, 11.784], [6.292, 9.811, 11.426], [3.552, 1.296, 5.949], [1.809, 5.321, 6.968], [2.737, 0.608, 12.988], [9.44, 5.14, 6.517], [1.423, 5.681, 8.521], [2.34, 0.419, 6.583], [10.091, 4.198, 11.772], [8.935, 7.883, 5.849], [7.305, 10.165, 7.435], [1.896, 9.862, 10.651], [1.206, 8.954, 15.537], [4.047, 4.688, 8.662], [1.264, 8.144, 6.348], [5.156, 1.198, 7.967], [0.493, 4.634, 6.248], [6.229, 7.837, 9.763], [5.483, 0.698, 11.226], [9.705, 1.336, 10.371], [9.471, 5.82, 7.995], [0.996, 1.225, 6.178], [10.416, 8.448, 5.444], [9.179, 5.444, 12.203], [2.024, 6.709, 6.102], [6.22, 2.295, 5.839], [6.49, 9.203, 6.387], [7.465, 2.416, 8.155], [5.609, 8.139, 7.242], [10.196, 7.024, 10.213], [2.268, 9.375, 6.061], [1.463, 2.594, 10.129], [5.518, 10.246, 5.652], [4.374, 5.041, 23.642], [2.012, 2.262, 17.138], [6.858, 10.29, 21.875], [8.333, 3.29, 23.261], [9.75, 6.87, 19.357], [5.363, 8.688, 20.022], [0.581, 5.268, 19.857], [1.608, 3.287, 21.876], [4.376, 8.539, 23.639], [6.855, 3.291, 21.879], [9.58, 3.299, 21.674], [4.376, 1.54, 23.639], [2.947, 4.28, 19.646], [5.743, 5.041, 22.169], [4.333, 10.292, 21.682], [0.161, 0.341, 17.721], [7.431, 9.605, 16.818], [1.608, 6.787, 21.878], [1.934, 1.535, 23.689], [9.628, 1.542, 23.628], [7.859, 0.095, 19.346], [0.495, 5.037, 22.161], [9.548, 8.545, 17.86], [7.188, 8.541, 23.69], [1.933, 5.035, 23.691], [0.318, 1.536, 20.046], [4.266, 6.58, 18.131], [5.608, 1.445, 20.001], [1.086, 9.019, 17.525], [0.498, 8.536, 22.159], [4.33, 6.792, 21.683], [9.069, 5.962, 17.535], [6.566, 7.123, 17.502], [7.249, 1.851, 17.242], [0.117, 2.124, 16.442], [9.882, 2.782, 12.558], [2.519, 6.051, 18.888], [0.498, 1.536, 22.158], [7.189, 1.539, 23.689], [2.625, 9.273, 18.713], [7.901, 7.238, 19.636], [9.776, 10.361, 19.548], [4.705, 3.188, 19.566], [1.934, 8.538, 23.689], [1.046, 6.989, 17.858], [6.857, 6.79, 21.88], [1.611, 10.288, 21.873], [3.452, 3.513, 16.265], [10.283, 3.408, 17.869], [4.18, 8.09, 15.749], [9.627, 5.042, 23.635], [1.437, 2.968, 19.137], [9.628, 8.538, 23.63], [8.334, 6.788, 23.263], [4.328, 3.295, 21.684], [9.581, 6.791, 21.674], [7.186, 5.04, 23.692], [3.079, 3.286, 23.268], [8.334, 10.288, 23.259], [5.745, 1.539, 22.168], [9.584, 10.291, 21.674], [3.08, 10.286, 23.265], [0.25, 8.615, 20.008], [0.2, 5.266, 16.586], [5.001, 0.087, 17.825], [8.299, 7.647, 16.426], [3.08, 6.786, 23.268], [5.746, 8.54, 22.167], [4.027, 10.388, 19.591], [0.295, 3.748, 15.328], [5.709, 4.954, 20.02], [5.994, 6.892, 19.428], [3.042, 1.712, 19.56], [4.768, 3.216, 17.596], [4.379, 5.253, 15.626], [10.029, 6.848, 15.368], [5.169, 6.784, 16.148], [8.587, 8.904, 14.662], [8.095, 0.084, 14.375], [3.722, 2.415, 14.66], [9.2, 1.162, 15.281], [6.658, 6.941, 15.145], [0.956, 7.68, 14.233], [1.902, 6.311, 14.512], [6.786, 0.363, 17.889], [6.48, 0.358, 14.729], [2.125, 4.86, 17.28], [2.017, 8.687, 13.04]]}, "structure_after_r2SCAN": {"cell_angstrom": [10.5, 10.5, 29.0], "elements": "O Si O O Si Si O O O O O Si O Si O Si O O Si O O O O Si Si O Si O Si O Si O O O Si Si O O Si O O O Si O Si O Si Si Si O O O Si Si O O O Si O O O O O O O Si O O O O O O O O O Hf Hf O O O O O O O O Hf O O O O O O O Hf O O O O O O Hf Hf O O O O Hf O Hf Hf O O O Hf Hf O O O O Hf O O O Hf O Hf O O O Hf Hf Hf O Hf O Hf O Hf Hf Hf Hf O O Hf O O O O Mo O Mo O O O Mo O Mo O O O", "tags": "1000001100100110001011011011110010101011100100010011000011100010000010102122111222221221122212122111122111111221111212211121222222222211112211111111111111111111", "positions_angstrom": [[8.348, 9.468, 9.731], [5.124, 1.172, 6.33], [5.323, 3.706, 8.668], [8.865, 1.651, 6.032], [7.66, 2.62, 6.551], [10.136, 1.412, 7.003], [8.298, 0.758, 12.686], [4.148, 0.485, 10.357], [8.237, 4.099, 6.299], [4.528, 6.225, 8.674], [10.32, 7.652, 12.821], [8.641, 9.618, 8.159], [7.549, 8.554, 5.308], [3.725, 1.946, 13.186], [3.206, 3.073, 12.158], [0.167, 6.698, 8.694], [8.772, 8.165, 7.457], [3.753, 8.69, 9.134], [3.063, 10.102, 9.536], [9.89, 0.076, 7.881], [9.707, 3.962, 10.206], [5.159, 1.406, 12.649], [0.75, 8.021, 7.897], [9.427, 6.995, 11.663], [1.762, 10.167, 12.266], [2.434, 0.303, 8.193], [7.218, 8.758, 10.653], [8.021, 7.78, 11.641], [2.285, 3.714, 11.031], [3.263, 4.48, 10.038], [5.025, 7.752, 8.718], [9.002, 6.321, 5.489], [6.318, 1.796, 10.36], [10.246, 2.674, 8.031], [9.673, 1.314, 12.013], [6.013, 2.256, 8.864], [0.27, 0.25, 12.53], [3.163, 4.462, 7.27], [10.394, 2.623, 9.632], [1.174, 4.657, 11.767], [6.315, 9.845, 11.435], [3.552, 1.296, 5.949], [1.809, 5.321, 6.968], [2.728, 0.689, 13.025], [9.44, 5.14, 6.517], [1.423, 5.681, 8.521], [2.34, 0.419, 6.583], [10.095, 4.246, 11.762], [8.935, 7.883, 5.849], [7.305, 10.165, 7.435], [1.911, 9.906, 10.669], [1.281, 9.046, 15.57], [4.047, 4.688, 8.662], [1.264, 8.144, 6.348], [5.156, 1.198, 7.967], [0.493, 4.634, 6.248], [6.224, 7.863, 9.769], [5.488, 0.719, 11.24], [9.665, 1.376, 10.393], [9.471, 5.82, 7.995], [0.996, 1.225, 6.178], [10.416, 8.448, 5.444], [9.17, 5.477, 12.195], [2.024, 6.709, 6.102], [6.22, 2.295, 5.839], [6.49, 9.203, 6.387], [7.465, 2.416, 8.155], [5.609, 8.139, 7.242], [10.2, 7.042, 10.212], [2.268, 9.375, 6.061], [1.45, 2.608, 10.148], [5.518, 10.246, 5.652], [4.464, 5.21, 23.69], [2.089, 2.42, 17.185], [6.949, 10.458, 21.923], [8.424, 3.459, 23.31], [9.832, 7.04, 19.419], [5.451, 8.857, 20.066], [0.692, 5.446, 19.902], [1.699, 3.456, 21.924], [4.467, 8.708, 23.687], [6.946, 3.46, 21.927], [9.671, 3.467, 21.722], [4.467, 1.709, 23.687], [3.05, 4.445, 19.681], [5.834, 5.21, 22.217], [4.424, 10.461, 21.73], [0.267, 0.498, 17.769], [7.585, 9.839, 16.85], [1.699, 6.956, 21.926], [2.025, 1.704, 23.737], [9.719, 1.711, 23.676], [7.98, 0.287, 19.387], [0.586, 5.206, 22.209], [9.65, 8.7, 17.906], [7.278, 8.71, 23.738], [2.024, 5.203, 23.739], [0.423, 1.697, 20.098], [4.365, 6.716, 18.171], [5.715, 1.609, 20.03], [1.18, 9.169, 17.554], [0.589, 8.705, 22.207], [4.42, 6.961, 21.732], [9.141, 6.129, 17.612], [6.635, 7.369, 17.564], [7.331, 2.069, 17.302], [0.176, 2.278, 16.514], [9.9, 2.838, 12.564], [2.605, 6.202, 18.921], [0.589, 1.705, 22.206], [7.28, 1.708, 23.737], [2.734, 9.431, 18.734], [7.989, 7.438, 19.677], [9.888, 10.526, 19.606], [4.81, 3.36, 19.608], [2.025, 8.707, 23.738], [1.132, 7.142, 17.899], [6.948, 6.958, 21.928], [1.702, 10.456, 21.921], [3.521, 3.654, 16.291], [10.371, 3.564, 17.938], [4.276, 8.219, 15.75], [9.717, 5.211, 23.683], [1.55, 3.114, 19.193], [9.719, 8.707, 23.678], [8.425, 6.957, 23.311], [4.419, 3.464, 21.732], [9.672, 6.96, 21.722], [7.277, 5.208, 23.74], [3.17, 3.455, 23.316], [8.425, 10.457, 23.308], [5.836, 1.708, 22.216], [9.675, 10.459, 21.722], [3.171, 10.455, 23.314], [0.351, 8.781, 20.051], [0.272, 5.404, 16.665], [5.122, 0.239, 17.874], [8.377, 7.815, 16.502], [3.171, 6.955, 23.316], [5.837, 8.709, 22.215], [4.132, 10.543, 19.63], [0.371, 3.896, 15.396], [5.816, 5.118, 20.062], [6.087, 7.068, 19.482], [3.154, 1.872, 19.608], [4.812, 3.358, 17.637], [4.481, 5.394, 15.691], [10.092, 6.96, 15.419], [5.26, 6.931, 16.211], [8.669, 9.037, 14.707], [8.136, 0.215, 14.475], [3.762, 2.539, 14.667], [9.25, 1.325, 15.333], [6.762, 7.062, 15.221], [1.003, 7.758, 14.275], [1.989, 6.418, 14.538], [6.897, 0.567, 17.947], [6.51, 0.474, 14.795], [2.215, 5.013, 17.311], [2.019, 8.771, 13.058]]}, "run_times": ["melt and quench of 2 cells with the learned potential PET-MAD, 64 runs (160 atoms): 2,015 to 5,347 s each on 4 vCPUs (AMD EPYC, Intel Xeon).", "r²SCAN relaxation, 128 runs (160 atoms): 120 to 696 s each on 16 vCPUs (AMD EPYC, Intel Xeon).", "HSE06 single point, 4 runs (160 atoms): 704 to 788 s each on 16 vCPUs (AMD EPYC, Intel Xeon)."]}